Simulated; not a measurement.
{"formula": "NiPd2Al3", "space_group": "P4/mmm", "property": "optical response and colour of a metal", "method": {"name": "r²SCAN", "program": "dft", "known_error": "In our tests on 21 metals, its reflectance near 633 nm missed the measured one by 4 percentage points in the median, but by 19 to 28 in copper, TiN and AuAl₂, and in an earlier test by 38 in VN."}, "notes": ["The spectrum is that of independent particles, without local fields or spin–orbit coupling. The free electrons' damping isn't calculated, but taken as 0.1 eV. The transitions between bands are smeared by 0.1 eV, and their lifetimes, which would smooth peaks and dips, are left out.", "A reflectance is a flat surface's at normal incidence, and the colour is that of its mirror reflection in daylight. They and ε are means over polarisations. The film is free-standing and has that mean ε, and the sunlight is AM1.5G. The sphere is far smaller than the wavelength, and a value for a range is a mean over photon energy. The dip is the lowest clear local minimum from 390 to 750 nm, and its place is only rough.", "The lowest plasmon is taken as the first energy at which ε₁ rises through zero with an ε₂ under 2, or under 5 if that zero is sharp. The strongest peak of energy loss can lie far higher. Over 8 eV ε₁ often grazes zero, so the plasmon can be many eV wide, and another zero could have counted. Its energy hasn't been tested against measurement."], "structure": {"cell": {"a": 2.972, "c": 9.102}, "sites": [["Ni", "1a", 0, 0, 0], ["Pd", "2g", 0, 0, 0.3259], ["Al", "1d", 0.5, 0.5, 0.5], ["Al", "2h", 0.5, 0.5, 0.151]], "relaxed_in": "r²SCAN", "starting_structure": "a calculated one from the Alexandria database"}, "values": {"unscreened_plasma_energy_of_free_electrons_eV": 7.37, "least_unscreened_plasma_energy_over_polarisations_eV": 6.9, "polarisation_of_plasmon_and_onset": "none, as they are those of the mean ε", "lowest_plasmon_eV": 18.08, "interband_onset_eV": null, "reflectance_percent": {"450 nm": 36, "550 nm": 27, "633 nm": 57, "650 nm": 63}, "permittivity_at_633_nm": {"ε1": -4.1, "ε2": 4.0}, "dip_in_reflectance": {"wavelength_nm": 530, "reflectance_percent": 26}, "interband_ε2": {"0.5 eV": 27, "0.75 eV": 7.1, "1 eV": 2.6, "1.25 eV": 1.5, "1.5 eV": 1.3, "2 eV": 3.3, "3 eV": 11, "5 eV": 6.9}, "plasmonic_quality_−ε1/ε2_at_633_nm": 1.0, "colour_CIELAB": {"L*": 65, "a*": 25, "b*": -2, "C*": 25}, "sunlight_absorbed_by_an_opaque_piece_percent": 31, "daylight_through_a_10_nm_film_percent": 61, "width_of_hyperbolic_range_eV": 0.0, "absorption_of_a_small_sphere_in_water_um2_per_um3": {"400 to 700 nm": 28, "700 to 1350 nm": 3.6}, "mean_interband_ε2_from_800_to_2500_nm": 6.0}, "ground_state": {"method": "r²SCAN", "program": "dft", "energy_above_hull_meV_per_atom": 34, "magnetic_order": "none"}, "notes_on_the_results": {"notes": ["The free electrons' plasma energy is 7.37 eV (7.6 across c and 6.9 along c). The mean ε₁ first rises through zero at 2.20 eV, but with an ε₂ of 4.5 that is too damped to count as a plasmon. With such a loss a zero counts only if its width is under a fifth of its energy, and this one's width is 0.58 eV. The lowest zero that is sharp, or has little loss, is the plasmon at 18.08 eV. By axis, the lowest plasmons are: none under 8 eV (a zero at 2.19 eV is too damped) across c and 2.22 eV along c.", "Up to 8 eV, the mean ε₂ of the transitions between bands has a local peak of 11 at 3.1 eV. It is already over 1 at 0.3 eV, the lowest energy that is looked at, so no onset is given. A clear window, in which it stays under 1 just above the plasmon, is looked for only where the plasmon lies under 5 eV.", "At 633 nm, depending on the polarisation, it reflects 55% across c and 63% along c, a contrast of 8 points.", "Between 0.5 and 5 eV, a small sphere of it in water absorbs with its most prominent peak at 2.00 eV, where its cross-section for each volume is 52 μm² per μm³ and ε is −4.2 + 3.9i for the polarisation that absorbs most. The sphere's plasmon needs ε₁ near −3.5 and a small ε₂.", "From 3.26 eV to 3.80 eV, ε₁ is negative for one polarisation and positive for another, and that is the widest of several such stretches. But to count as hyperbolic it has to be larger in size than ε₂ in both, and no such range is 0.05 eV wide. Within that stretch it comes nearest at 3.52 eV, where ε is 1.7 + 11i across c and −2.0 + 12i along c."]}, "run_times": {"this_property": ["r²SCAN single point with independent-particle optics (6 atoms, 726 k-points, 363-point k-mesh for the optics, 74 bands, k·p interpolation between the k-points): 40 s on 4 vCPUs (AMD EPYC)."]}}